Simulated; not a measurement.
{"formula": "Fe2WAl", "space_group": "Fm-3m", "property": "optical response and colour of a metal", "method": {"name": "r²SCAN", "program": "dft", "known_error": "In our tests on 21 metals, its reflectance near 633 nm missed the measured one by 4 percentage points in the median, but by 19 to 28 in copper, TiN and AuAl₂, and in an earlier test by 38 in VN."}, "notes": ["The spectrum is that of independent particles, without local fields or spin–orbit coupling. The free electrons' damping isn't calculated, but taken as 0.1 eV. The transitions between bands are smeared by 0.1 eV, and their lifetimes, which would smooth peaks and dips, are left out.", "A reflectance is a flat surface's at normal incidence, and the colour is that of its mirror reflection in daylight. They and ε are means over polarisations. The film is free-standing and has that mean ε, and the sunlight is AM1.5G. The sphere is far smaller than the wavelength, and a value for a range is a mean over photon energy. The dip is the lowest clear local minimum from 390 to 750 nm, and its place is only rough.", "These are the figures of the magnetic order that is given, and can change much with that order. The plasma energy and colour can be far off if the moments are false. Its magnetic order, with its orbitals, has less symmetry than the structure, and so adds to any difference between polarisations. Domains, or warmth, would average that part out.", "The lowest plasmon is taken as the first energy at which ε₁ rises through zero with an ε₂ under 2, or under 5 if that zero is sharp. The strongest peak of energy loss can lie far higher. Over 8 eV ε₁ often grazes zero, so the plasmon can be many eV wide, and another zero could have counted. Its energy hasn't been tested against measurement.", "The remaining notes are on the crystal's structure and ground state.", "r²SCAN puts the magnetic metals Cr, Fe and Co too low in energy beside many of their compounds, so one that has been made can seem unstable, most of all where that element is among its competing phases.", "r²SCAN can give a metal moments that are too large, or that the real one lacks, and can choose the wrong order."], "caution": "The crystal's structure or ground state is in some doubt; see the notes after the results.", "values": {"unscreened_plasma_energy_of_free_electrons_eV": 4.08, "polarisation_of_plasmon_and_onset": "in the direction in which the crystal conducts best", "lowest_plasmon_eV": 21.58, "interband_onset_eV": null, "reflectance_percent": {"450 nm": 54, "550 nm": 53, "633 nm": 53, "650 nm": 54}, "permittivity_at_633_nm": {"ε1": 7.5, "ε2": 24}, "dip_in_reflectance": {"wavelength_nm": 510, "reflectance_percent": 52}, "interband_ε2": {"0.5 eV": 33, "0.75 eV": 30, "1 eV": 30, "1.25 eV": 27, "1.5 eV": 27, "2 eV": 23, "3 eV": 26, "5 eV": 9.1}, "colour_CIELAB": {"L*": 78, "a*": 1, "b*": -1, "C*": 2}, "sunlight_absorbed_by_an_opaque_piece_percent": 44, "daylight_through_a_10_nm_film_percent": 19, "width_of_hyperbolic_range_eV": null, "absorption_of_a_small_sphere_in_water_um2_per_um3": {"400 to 700 nm": 9.3, "700 to 1350 nm": 4.1}, "mean_interband_ε2_from_800_to_2500_nm": 29}, "structure": {"cell": {"a": 5.888}, "sites": [["Fe", "8c", 0.25, 0.25, 0.25], ["W", "4a", 0, 0, 0], ["Al", "4b", 0.5, 0.5, 0.5]], "relaxed_in": "r²SCAN", "starting_structure": "a calculated one from the Materials Project"}, "ground_state": {"method": "r²SCAN", "program": "dft", "energy_above_hull_meV_per_atom": 64, "magnetic_order": "antiferromagnetic"}, "notes_on_the_results": {"notes": ["The free electrons' plasma energy is 4.08 eV (4.7 along a, 4.7 along b and 2.5 along c). The plasmon is given for light polarised in the direction in which the crystal conducts best. That polarisation's ε₁ first rises through zero at 0.93 eV, but with an ε₂ of 34 that is too damped to count as a plasmon. The lowest zero that is sharp, or has little loss, is the plasmon at 21.58 eV.", "For light polarised in the direction in which the crystal conducts best, the ε₂ of the transitions between bands is already over 1 at 0.3 eV, the lowest energy that is looked at, so no onset is given. A clear window, in which it stays under 1 just above the plasmon, is looked for only where the plasmon lies under 5 eV.", "At 633 nm, depending on the polarisation, the reflectance runs from 51 to 54%, a contrast of 3 points.", "The absorption of a small sphere of it in water has no strong, clear peak between 0.5 and 5 eV, but rises to 58 μm² per μm³ by 5 eV. The sphere's plasmon needs ε₁ near −3.5 and a small ε₂.", "From 0.44 eV to 0.93 eV, ε₁ is negative for one polarisation and positive for another, and that is the widest of several such stretches. But to count as hyperbolic it has to be larger in size than ε₂ in both, and no such range is 0.05 eV wide. Within that stretch it comes nearest at 0.56 eV, where ε is −35 + 49i along a and 18 + 25i along c.", "The order of its spins splits polarisations that the structure makes alike, so its contrast between polarisations and any hyperbolic range may owe something to that order, and aren't given as values.", "The remaining notes are on the crystal's structure and ground state.", "In its magnetic order, a distortion strains the crystal by up to 1.8%, which is averaged out in the structure that is given."]}, "run_times": {"this_property": ["r²SCAN single point with independent-particle optics (8 atoms, 864 k-points, 115 bands, k·p interpolation between the k-points, spin-polarised): 2.9 min on 4 vCPUs (AMD EPYC)."]}}